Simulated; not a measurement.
{"material": "A free film of polar orthorhombic (Pca2₁) ZrO2 with (011) faces, 8 layers of cations thick, at +3% biaxial strain, bare", "series": ["A free film of polar orthorhombic (Pca2₁) ZrO2 with (011) faces, 8 layers of cations thick, bare. What changes is the strain.", "A free film of a compound in the phase polar orthorhombic (Pca2₁) with (011) faces, 8 layers of cations thick, at +3% biaxial strain, bare. What changes is the compound.", "A free film of ZrO2 with faces that come from the fluorite cube's {110}, 8 layers of cations thick, at +3% biaxial strain, bare. What changes is the phase and its face.", "A free film of polar orthorhombic (Pca2₁) ZrO2 with (011) faces, 8 layers of cations thick, at +3% biaxial strain. What changes is what cancels the polarisation's bound charge."], "method": "Plane-wave PAW DFT in VASP 6.6.1, with static nuclei and a 600 eV cutoff, on a neutral periodic film of Zr16O32 with 14 Å of vacuum and a dipole correction. It was cut from the crystal's r²SCAN+rVV10 structure (indexed on a cell of 5.273, 5.062 and 5.085 Å at 90.0°, 90.0° and 90.0°), with a face of 5.431 × 7.390 Å at 90.0°. Energies are on a 2×1 k-mesh that is shifted off Γ. Levels are on a 2×2 one with Γ, which can miss a band's edge, and so are HSE06's energies, as differences from r²SCAN+rVV10's. One-shot HSE06 is HSE06's energy and levels on r²SCAN+rVV10's orbitals, without self-consistency. There is no vibrational energy, substrate or electrode. The learned potential PET-MAD, with an electrostatic term of ours, relaxed 499 arrangements of a face on 1 cut between the layers of cations, with the inside held, and then 53 whole films. It also relaxed 7 starts made from the forms that like films take at another thickness or strain, in a smaller cell or in a like compound. With steps from PET-MAD, r²SCAN+rVV10 relaxed 4 structures, and this is the lowest. The others ended +0.00, +0.00 and +0.00 eV from it. One that only DFT keeps may have little or no barrier against leaving its phase. No larger cell was searched, and no other phase unless this film or a like one fell into it. Every atom was free, with no symmetry. The other functionals' values are single points on that structure and on its crystal's. By our own marks, a film keeps its phase if at most a twentieth of its middle layers' bonds break, as few are new, and as vectors they lie within 0.35 Å of the crystal's on average. A bond that moves by over 1.2 Å counts as broken.", "known_errors": ["r²SCAN+rVV10's bare surface energies, as means over Wulff shapes, against 17 measured on oxides, nearly all by calorimetry on powders: 28% off on average (our mark is 25%), and 7 are too large in size; the changes between them are 79% off (mark 50%), and 37 of 49 go the right way. This missed our marks. The measurements disagree too: monoclinic ZrO2 has 3.45 J/m² by its heat of solution (Radha et al., 2009), and 1.93 by that of adsorbing water (Drazin and Castro, 2015).", "r²SCAN+rVV10's shifts of the outer atoms, against 18 from diffraction on TiO2, Al2O3, MgO and ZnO: 64% off on average (our mark is 40%), and 12 are too large in size; 16 of 18 have the right sign. This missed our marks.", "The crystals' ionisation energies in HSE06, one-shot or self-consistent, against 9 from photoemission on oxides and GaN: 7% off on average (our mark is 10%), and 3 are too large in size; the changes between them are 71% off (mark 50%), and 24 of 27 go the right way. This missed our marks.", "A search with twice the effort, from another seed, found a lower form, by over 0.02 J/m², in 0 of 40 bare films that keep their phase. The largest gain was 0.00 J/m², or 0% of their mean surface energy.", "The records give the forms so found, but a film with no such start may have missed as much.", "In PBEsol, Quantum ESPRESSO's energies for each area differ from VASP's by 1.1% on average, in 82 of our bare films.", "On average over the 319 of our bare ZrO2 films that had both, one-shot HSE06 differs from self-consistent HSE06 by 0.2% in the energy for each area, +0.05 eV (+0.6%) in the ionisation energy and +0.12 eV (+2.4%) in the gap."], "doubts": ["Some of these results are doubtful; see the notes after them."], "thickness_at_the_crystal's_density_nm": 1.4, "r²SCAN+rVV10_phase": "Of the 81 bonds that its middle has as cut, it has broken 10, and it has made 5 new. As vectors they lie 0.64 Å from the crystal's. The coordination there is 5.9. So it has left its phase, as it was cut. Of the compound's crystals that we calculated, each turned and strained to fit, the nearest to its middle is tetragonal (P4₂/nmc), with the atoms a root-mean-square 0.27 Å off, and the next is cubic P-43m (the rhombohedral R3m phase before any strain), at 0.35 Å. That is no close fit.", "energies": {"about": "The film's energy over that of its crystal under the same strain, for the area of its two faces, so it's their mean.", "excess_energy_J_per_m2": {"r²SCAN+rVV10": 1.568, "r²SCAN": 1.314, "PBEsol": 1.193, "LDA": 1.42, "one-shot HSE06": 1.181, "HSE06": 1.174, "spread_as_percent_of_the_main_value": 25}, "the_compound's_usual_phase": "monoclinic (P2₁/c)", "the_film's_energy_over_that_phase's_crystal_meV_per_cation": {"r²SCAN+rVV10": 587.4, "r²SCAN": 510.6, "PBEsol": 495.4, "LDA": 590.0, "one-shot HSE06": 495.0, "HSE06": 493.0}, "its_own_crystal's_part_of_that_meV_per_cation": {"r²SCAN+rVV10": 96.5, "r²SCAN": 99.3, "PBEsol": 121.8, "LDA": 145.2, "one-shot HSE06": 125.2, "HSE06": 125.5}}, "r²SCAN+rVV10_stress": {"about": "The film's stress beyond its crystal's, as the mean of its two faces. It's positive where a face would shrink, and x is along the cell's first axis.", "excess_stress_N_per_m": {"xx": -4.99, "yy": 6.99, "xy": 0.02}, "the_crystal's_own_GPa": {"xx": 9.44, "yy": 8.46, "xy": 0.01}}, "r²SCAN+rVV10_polarisation": {"the_crystal's_bound_charge_by_formal_charges": "0.72 e on each face of the cell (29 μC/cm²), positive on the bottom"}, "levels_eV": {"the_top's_vacuum_over_the_bottom's": {"r²SCAN+rVV10": 0.0, "r²SCAN": 0.0, "PBEsol": 0.0, "LDA": 0.0, "HSE06": 0.0}, "about_the_edges": "Against the vacuum beside each face. The film's own edges are its last filled and first empty levels, wherever in the film they lie.", "the_film's_own_edges": {"r²SCAN+rVV10": {"top": {"ionisation_energy": 6.31, "electron_affinity": 2.05}, "bottom": {"ionisation_energy": 6.31, "electron_affinity": 2.05}, "gap": 4.26}, "one-shot HSE06": {"top": {"ionisation_energy": 7.05, "electron_affinity": 1.61}, "bottom": {"ionisation_energy": 7.05, "electron_affinity": 1.61}, "gap": 5.45}, "HSE06": {"top": {"ionisation_energy": 6.99, "electron_affinity": 1.66}, "bottom": {"ionisation_energy": 6.99, "electron_affinity": 1.66}, "gap": 5.33}}}, "r²SCAN+rVV10_structure": {"about": "Coordinations are Hoppe's effective ones, with their weighted bond lengths. An anion's charge is Bader's, with its hydrogens'. A face's anions are those down to 1.2 Å under its outer layer of cations.", "space_group_within_0.05_A": "P2_1/m", "its_cut_leaves_two_like_faces": false, "the_crystal": {"coordination": 6.4, "bond_A": 2.154, "bader_charge_e": 2.68, "anions": ["4 O on 3 cations at 2.13 Å, -1.33 e", "4 O on 4 cations at 2.23 Å, -1.35 e"]}, "layers_of_cations_from_the_top": {"coordination": [5.3, 6.1, 5.9, 6.0, 6.0, 5.9, 6.1, 5.3], "bond_A": [2.124, 2.145, 2.119, 2.128, 2.128, 2.119, 2.145, 2.124], "bader_charge_e": [2.62, 2.64, 2.66, 2.66, 2.66, 2.66, 2.64, 2.62]}, "spacings_between_them_A": [1.03, 2.538, 1.166, 2.456, 1.166, 2.539, 1.029], "their_changes_from_the_crystal's_percent": [-41.3, 44.7, -33.5, 40.0, -33.6, 44.7, -41.4], "each_face's_anions_and_any_foreign_ones_inside": {"top": ["4 O on 3 cations at 2.19 Å, -1.32 e"], "bottom": ["4 O on 3 cations at 2.18 Å, -1.32 e"]}, "cell_A": [[5.431, 0.0, 0.0], [0.0, 7.39, 0.0], [0.0, 0.0, 26.7]], "fractional_positions": {"O": "0.0336 0.9586 0.7383; 0.0337 0.4586 0.7383; 0.4870 0.9582 0.7367; 0.4870 0.4582 0.7367; 0.9577 0.7086 0.6742; 0.9577 0.2086 0.6742; 0.4852 0.2084 0.6674; 0.4852 0.7085 0.6674; 0.6979 0.4582 0.6048; 0.6979 0.9582 0.6048; 0.2277 0.4584 0.5980; 0.2277 0.9584 0.5980; 0.1214 0.7082 0.5375; 0.1214 0.2082 0.5375; 0.6513 0.2083 0.5318; 0.6513 0.7082 0.5318; 0.8579 0.9579 0.4682; 0.8579 0.4580 0.4682; 0.3879 0.9580 0.4625; 0.3878 0.4580 0.4625; 0.2814 0.2078 0.4021; 0.2814 0.7078 0.4021; 0.8113 0.2081 0.3952; 0.8113 0.7080 0.3952; 0.0244 0.9578 0.3326; 0.0245 0.4578 0.3325; 0.5521 0.4577 0.3260; 0.5519 0.9577 0.3258; 0.0236 0.2073 0.2634; 0.0236 0.7086 0.2634; 0.4770 0.7073 0.2617; 0.4770 0.2080 0.2617", "Zr": "0.2383 0.7090 0.7233; 0.2383 0.2090 0.7233; 0.7526 0.9584 0.6848; 0.7526 0.4584 0.6848; 0.4110 0.2086 0.5897; 0.4110 0.7086 0.5897; 0.9363 0.9581 0.5460; 0.9362 0.4581 0.5460; 0.5730 0.2082 0.4540; 0.5730 0.7082 0.4540; 0.0982 0.9575 0.4104; 0.0982 0.4576 0.4103; 0.7576 0.2077 0.3153; 0.7576 0.7078 0.3153; 0.2724 0.4573 0.2767; 0.2714 0.9573 0.2767"}}, "notes_on_the_results": {"doubts": ["This film has left the phase that it was cut from, so its values are those of what it became, and its energy for each area isn't that phase's surface energy. "]}, "run_times": ["a crystal's r²SCAN+rVV10 relaxation in VASP, with steps from PET-MAD, 11 runs (12 to 24 atoms): 274 to 1,537 s each on 16 vCPUs (AMD EPYC, Intel Xeon).", "a search of the faces with the learned potential PET-MAD, 2 runs (48 atoms): 259 to 409 s each on 16 vCPUs (Intel Xeon).", "a film's r²SCAN+rVV10 relaxation in VASP, with steps from PET-MAD, 8 runs (48 atoms): 440 to 2,532 s each on 16 vCPUs (AMD EPYC, Intel Xeon).", "relaxations with the learned potential PET-MAD (48 atoms): 95 s on 8 vCPUs (AMD EPYC).", "a film's single points in VASP, in r²SCAN+rVV10, r²SCAN, PBEsol and the LDA, with Bader's charges by critic2 (48 atoms): 854 s on 16 vCPUs (Intel Xeon).", "a film's one-shot HSE06 single point in VASP, after one in r²SCAN+rVV10 (48 atoms): 767 s on 16 vCPUs (AMD EPYC).", "a film's HSE06 single point in VASP, after one in r²SCAN+rVV10 (48 atoms): 4,098 s on 32 vCPUs (AMD EPYC).", "a crystal's single points in VASP, in r²SCAN+rVV10, r²SCAN, PBEsol and the LDA, with Bader's charges by critic2, 2 runs (12 atoms): 174 to 185 s each on 8 vCPUs (AMD EPYC).", "a crystal's one-shot HSE06 single point in VASP, after one in r²SCAN+rVV10, 4 runs (12 atoms): 171 to 197 s each on 8 vCPUs (AMD EPYC, Intel Xeon).", "a crystal's HSE06 single point in VASP, after one in r²SCAN+rVV10, 4 runs (12 atoms): 728 to 1,197 s each on 32 vCPUs (AMD EPYC, Intel Xeon).", "a crystal's single points in VASP, in r²SCAN+rVV10, r²SCAN, PBEsol and the LDA, with Bader's charges by critic2, 2 runs (12 atoms): 179 to 240 s each on 16 vCPUs (AMD EPYC).", "a crystal's r²SCAN+rVV10 relaxation in VASP, with steps from PET-MAD, 2 runs (12 atoms): 330 to 446 s each on 8 vCPUs (Intel Xeon)."]}